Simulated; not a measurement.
{"formula": "Rb2Sc2In2O7", "space_group": "P-31m", "property": "electric field gradients and quadrupole couplings", "method": {"name": "r²SCAN", "program": "dft", "known_error": "In our tests on 74 crystals, 83 quadrupole couplings of various elements lay typically 10% from the measured ones, and within 25% four times in five, though small ones can be far off."}, "notes": ["The gradients are for atoms at rest. Vzz is the tensor's principal value of largest size. A coupling is the size of eQVzz/h, for the isotope's tabulated quadrupole moment Q (Stone, IAEA, INDC(NDS)-0833, 2021). A site's number counts its element's sites in the structure's order.", "Spin–orbit coupling is left out, which can move the gradients at and beside In. In our tests it moved some heavy elements' by next to nothing, and Bi's in Bi₂Se₃ by over half.", "The remaining notes are on the crystal's structure and ground state.", "The gap in r²SCAN is typically 20 to 30% too narrow, by our tests."], "structure": {"cell": {"a": 5.562, "c": 7.334}, "sites": [["Rb", "2c", "1/3", "2/3", 0], ["Sc", "2d", "1/3", "2/3", 0.5], ["In", "2e", 0, 0, 0.2774], ["O", "1a", 0, 0, 0], ["O", "6k", 0.3615, 0, 0.3412]], "relaxed_in": "r²SCAN", "starting_structure": "a calculated one, made by putting other elements into a structure from the Materials Project or the Crystallography Open Database and relaxing it with the learned potential PET-OMat"}, "values": {"sites": {"Rb": {"Vzz_1e21_V_per_m2": -7.6, "asymmetry": 0.0, "isotope": "87Rb", "quadrupole_coupling_size_MHz": 24.5, "highest_NQR_line_MHz": 12.3}, "Sc": {"Vzz_1e21_V_per_m2": 1.06, "asymmetry": 0.0, "isotope": "45Sc", "quadrupole_coupling_size_MHz": 5.63, "highest_NQR_line_MHz": 1.21}, "In": {"Vzz_1e21_V_per_m2": 3.79, "asymmetry": 0.0, "Vzz_axis": "along c (towards a neighbouring O)", "isotope": "115In", "quadrupole_coupling_size_MHz": 70.7, "highest_NQR_line_MHz": 11.8}, "O1": {"Vzz_1e21_V_per_m2": 8.78, "asymmetry": 0.0, "isotope": "17O", "quadrupole_coupling_size_MHz": 5.43, "highest_NQR_line_MHz": 1.63}, "O2": {"Vzz_1e21_V_per_m2": 6.41, "asymmetry": 0.04, "isotope": "17O", "quadrupole_coupling_size_MHz": 3.97, "highest_NQR_line_MHz": 1.19}}}, "ground_state": {"method": "r²SCAN", "program": "dft", "energy_above_hull_meV_per_atom": 30, "magnetic_order": "none"}, "notes_on_the_results": {"notes": ["By Löwdin's projections, In's p orbital along the axis of Vzz holds 0.42 electrons, and the two across it 0.44 each on average. These counts move charge from anions to cations, so they compare only between sites with like neighbours, and to about 0.03 electron. In our tests an imbalance of under 0.2 electron followed the gradient poorly."]}, "run_times": {"this_property": ["r²SCAN single point with electric field gradients (13 atoms, 245 k-points): 16 s on 4 vCPUs (Intel Xeon).", "r²SCAN single point (13 atoms, 245 k-points): 24 s on 4 vCPUs (Intel Xeon).", "Together these used 2.7 vCPU-minutes."]}}